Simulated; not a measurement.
{"formula": "SrZnCr(PO4)2", "space_group": "P-1", "property": "effective masses", "method": {"name": "r²SCAN+U without spin–orbit coupling or phonons, as the bare bands' conductivity masses, averaged over each edge's carriers at 300 K", "program": "The DFT code and BoltzTraP2 26.3.1"}, "notes": ["A carrier's mass is the harmonic mean over directions.", "The distance to the next band is the least at one k-point, among the states within 0.1 eV of the edge.", "The moments are held in their order, which a real crystal may have lost at 300 K. Another order, even of nearly the same energy, can halve or double a heavy mass.", "Values are capped at 50 mₑ. A heavier mass is only rough, and the interpolation's noise can make it far too light.", "These masses can depend strongly on the U, and with the same U two codes differed by a quarter in one of our tests. Real carriers in such a crystal may hop as small polarons, which are left out.", "Coordinates of k are in the reciprocal axes of the conventional cell.", "The remaining notes are on the crystal's structure and ground state.", "In our tests on oxides, the gap in r²SCAN with a U missed measured ones by 0.5 eV on average, and was about as often too wide as too narrow.", "r²SCAN+U can choose the wrong magnetic order, or give one to a crystal that really has none."], "caution": "Some of these results are doubtful; see the notes after them.", "values": {"electron_mass_mₑ": 0.81, "electron_masses_by_direction_mₑ": {"at 12° from the normal to the bc plane": 0.7, "at 26° from the normal to the ac plane": 0.75, "at 16° from [01−1]": 1.1}, "electron_density_of_states_mass_mₑ": 0.7, "effective_density_of_conduction_states_at_300_K_per_cm3": 1.5e+19, "conduction_bottom_at": "Γ", "distance_to_the_next_conduction_band_of_its_spin_eV": 0.13, "hole_mass_mₑ": 13, "hole_masses_by_direction_mₑ": {"along a": 4.6, "at 10° from b": "over 50", "normal to the ab plane": "over 50"}, "hole_density_of_states_mass_mₑ": 12, "effective_density_of_valence_states_at_300_K_per_cm3": 1e+21, "valence_top_at": "zone-boundary point k = (0, 0.5, 0)", "distance_to_the_next_valence_band_of_its_spin_eV": 0.91}, "structure": {"cell": {"a": 5.584, "b": 6.712, "c": 9.273, "alpha": 109.19, "beta": 102.65, "gamma": 98.8}, "sites": [["Sr", "2i", 0.2447, 0.2029, 0.4434], ["Zn", "2i", 0.5043, 0.4006, 0.1383], ["Cr", "2i", 0.1325, 0.8477, 0.0424], ["P", "2i", 0.1104, 0.5809, 0.2667], ["P", "2i", 0.3389, 0.0215, 0.794], ["O", "2i", 0.1195, 0.9254, 0.847], ["O", "2i", 0.1403, 0.415, 0.1096], ["O", "2i", 0.1555, 0.8039, 0.2534], ["O", "2i", 0.1559, 0.4781, 0.7128], ["O", "2i", 0.2444, 0.991, 0.6209], ["O", "2i", 0.3135, 0.5673, 0.4006], ["O", "2i", 0.4468, 0.1024, 0.1798], ["O", "2i", 0.4561, 0.2649, 0.9046]], "relaxed_in": "r²SCAN+U (U = 1 eV on Cr)", "starting_structure": "a calculated one from the Materials Project"}, "ground_state": {"method": "r²SCAN+U", "program": "dft", "energy_above_hull_meV_per_atom": 37, "magnetic_order": "antiferromagnetic"}, "notes_on_the_results": {"notes": ["Holes, whose edge lies at the zone-boundary point k = (0, 0.5, 0): 4.64 mₑ along a, 70 at 10° from b and 1800 normal to the ab plane, with a harmonic mean of 13.0. Their density-of-states mass, with all bands and valleys, is 11.8 mₑ. At the edge's own wavevector, the next band of its spin lies 1.02 eV lower. Among the states within 0.1 eV of the edge, that vertical distance falls to about 0.91 eV."], "on_the_method": {"known_error": "We have no test on magnets or on bands as narrow as its holes', whose masses depend strongly on the functional and the U, and whose real carriers often hop as small polarons."}}, "run_times": {"this_property": ["r²SCAN+U single point with band energies, 5 runs (26 atoms, 140 k-points, spin-polarised): from 1.9 min (bands at 261 k-points) to 2.5 min (bands at 320 k-points) on 16 vCPUs (AMD EPYC), summing to 11 min.", "BoltzTraP2, band interpolation and Boltzmann transport (26 atoms, 6 bands, 477 irreducible k-points): 6 s on 4 vCPUs (AMD EPYC).", "Together these used 2.9 vCPU-hours."]}}